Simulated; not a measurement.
{"formula": "Y2NiMnO6", "space_group": "C2/m", "property": "phonon spectrum", "method": {"name": "harmonic phonons by finite displacements in r²SCAN+U", "program": "Our DFT code for the forces and phonopy 4.13 for the interpolation, with our own scripts for the force constants and sums", "known_error": "In our tests of r²SCAN, 11 of 136 crystals with a measured structure had an imaginary mode, and in 7 crystals whose lowest mode was at 20i to 73i cm⁻¹, VASP's lay within 9 cm⁻¹ of it."}, "notes": ["The force constants are from frozen waves at 6 distinct wavevectors, on a superlattice that is at least 10 Å across.", "The LO–TO splitting is from Born charges and ε∞ found by perturbation theory in our DFT code with PBEsol+U, on the crystal as relaxed in PBEsol+U, with a U of 3.9 eV on Mn and 6.2 eV on Ni, so the longitudinal modes and the highest frequency are less sure than the rest.", "The optical frequencies at Γ are without the shift of the longitudinal modes.", "The zone's boundary is listed only where a wave doubles the cell.", "The dispersion's lines are in the reciprocal axes of the conventional cell, and run from Γ up to the wave that doubles the primitive cell. A point with * is interpolated, which is least sure for the lowest branches, and can make a real mode imaginary. At ζ = 0 the longitudinal modes have their shift for that direction.", "A negative frequency is an imaginary one.", "Wavevectors q are in the reciprocal axes of the conventional cell.", "The remaining notes are on the crystal's structure and ground state.", "In our tests on oxides, the gap in r²SCAN with a U missed measured ones by 0.5 eV on average, and was about as often too wide as too narrow.", "r²SCAN+U can choose the wrong magnetic order, or give one to a crystal that really has none."], "caution": "Some of these results are doubtful; see the notes after them.", "values": {"has_imaginary_modes": true, "most_imaginary_frequency_cm-1": -140, "most_imaginary_at": "q = (1, 0, 0)", "highest_frequency_cm-1": 718, "optical_frequencies_at_gamma_cm-1": [74, 113, 163, 184, 201, 214, 229, 251, 253, 274, 316, 328, 351, 383, 412, 421, 435, 450, 462, 479, 495, 524, 530, 564, 599, 647, 685], "highest_longitudinal_frequency_at_gamma_cm-1": 717, "frequencies_at_zone_boundary_cm-1": {"q = (1, 0, 0)": [-140, 74, 121, 132, 169, 169, 171, 187, 192, 218, 224, 254, 275, 340, 352, 355, 366, 419, 420, 436, 447, 482, 507, 546, 565, 568, 594, 597, 645, 693], "q = (1, 0, 1/2)": [-61, 99, 117, 134, 143, 154, 160, 171, 237, 259, 262, 264, 265, 291, 294, 374, 397, 400, 401, 407, 457, 478, 516, 530, 542, 568, 574, 595, 701, 717], "q = (0, 0, 1/2)": [-10, 46, 100, 122, 150, 155, 188, 191, 209, 229, 261, 271, 277, 291, 300, 346, 362, 414, 419, 425, 443, 467, 505, 539, 572, 576, 578, 590, 696, 708], "q = (1/2, 1/2, 0)": [73, 73, 105, 110, 160, 178, 202, 210, 224, 248, 250, 278, 284, 308, 343, 367, 378, 392, 416, 437, 474, 482, 495, 511, 526, 536, 585, 616, 683, 706], "q = (1/2, 1/2, 1/2)": [100, 107, 119, 122, 128, 175, 188, 192, 205, 226, 264, 290, 309, 313, 332, 342, 392, 394, 409, 427, 449, 468, 504, 523, 544, 549, 609, 640, 648, 670]}, "dispersion_cm-1": {"(ζ, 0, 0)": {"ζ = 0": [0, 0, 0, 74, 113, 163, 184, 208, 214, 232, 251, 253, 316, 316, 330, 351, 383, 412, 435, 448, 462, 475, 484, 495, 524, 564, 599, 620, 659, 685], "ζ = 1/2*": [-110, 64, 107, 119, 122, 154, 188, 204, 213, 225, 226, 240, 281, 333, 336, 373, 378, 407, 420, 434, 457, 479, 511, 522, 536, 566, 598, 608, 654, 694], "ζ = 1": [-140, 74, 121, 132, 169, 169, 171, 187, 192, 218, 224, 254, 275, 340, 352, 355, 366, 419, 420, 436, 447, 482, 507, 546, 565, 568, 594, 597, 645, 693]}, "(0, ζ, 0)": {"ζ = 0": [0, 0, 0, 113, 163, 169, 184, 201, 214, 229, 253, 253, 274, 328, 348, 352, 383, 421, 435, 447, 450, 462, 479, 495, 524, 530, 564, 647, 685, 697], "ζ = 1/2*": [63, 83, 115, 137, 151, 175, 188, 191, 216, 254, 271, 281, 285, 311, 342, 358, 392, 392, 409, 434, 471, 482, 485, 517, 531, 538, 585, 620, 679, 704], "ζ = 1": [-140, 74, 121, 132, 169, 169, 171, 187, 192, 218, 224, 254, 275, 340, 352, 355, 366, 419, 420, 436, 447, 482, 507, 546, 565, 568, 594, 597, 645, 693]}, "(0, 0, ζ)": {"ζ = 0": [0, 0, 0, 74, 113, 163, 184, 202, 214, 244, 251, 253, 278, 316, 340, 351, 383, 412, 429, 435, 462, 468, 495, 512, 524, 564, 596, 599, 685, 695], "ζ = 1/4*": [-21, 62, 73, 117, 127, 168, 187, 192, 205, 226, 229, 265, 270, 319, 329, 354, 372, 404, 418, 435, 450, 468, 503, 528, 546, 570, 591, 593, 691, 702], "ζ = 1/3*": [-29, 66, 80, 132, 147, 154, 175, 201, 215, 220, 230, 266, 272, 315, 317, 352, 367, 408, 415, 433, 447, 467, 504, 534, 558, 572, 587, 591, 693, 705], "ζ = 1/2": [-10, 46, 100, 122, 150, 155, 188, 191, 209, 229, 261, 271, 277, 291, 300, 346, 362, 414, 419, 425, 443, 467, 505, 539, 572, 576, 578, 590, 696, 708]}}, "density_of_states": {"bin_width_cm-1": 40, "percent_of_modes": [0, 3, 7, 6, 8, 8, 8, 6, 6, 5, 9, 6, 6, 8, 5, 3, 2, 4], "percent_imaginary": 1.2}, "mean_frequency_cm-1": null, "zero_point_energy_meV_per_atom": null, "vibrational_entropy_J_per_K_mol_atoms": null, "isochoric_heat_capacity_J_per_K_mol_atoms": null}, "structure": {"cell": {"a": 9.28, "b": 5.295, "c": 5.368, "beta": 124.45}, "sites": [["Y", "4i", 0.2493, 0, 0.7291], ["Ni", "2a", 0, 0, 0], ["Mn", "2d", 0, 0.5, 0.5], ["O", "4i", 0.2619, 0, 0.1553], ["O", "8j", 0.0618, 0.2545, 0.3211]], "relaxed_in": "r²SCAN+U (U = 2.4 eV on Ni and 1.7 eV on Mn)", "starting_structure": "a calculated one from the Alexandria database"}, "ground_state": {"method": "r²SCAN+U", "program": "our DFT code", "energy_above_hull_meV_per_atom": 54, "magnetic_order": "ferromagnetic"}, "notes_on_the_results": {"notes": ["There are imaginary modes at 3 of the 6 wavevectors that were calculated. The lowest calculated mode is 140i cm⁻¹ at the zone-boundary point q = (1, 0, 0). It has 52% of its kinetic energy on O and 48% on Y, and moves the atoms mostly along b. O moves furthest. So the crystal would distort at 0 K, unless zero-point motion prevents it. Heat can make such a structure stable, which harmonic phonons can't show.", "The sums over the modes don't count as values, since they need every mode to be real. With every imaginary mode, which is 1.2% of all, taken as a real one of the same size, the sums over the zone give a mean frequency of 353 cm⁻¹, a zero-point energy of 65.6 meV per atom, and at 298 K an entropy of 19.3 and a heat capacity of 19.2 J/(K·mol of atoms).", "The forces are those of its calculated ferromagnetic order at 0 K.", "The remaining notes are on the crystal's structure and ground state.", "The crystal lies 54 meV per atom above another structure of this formula, one from the Materials Project in space group P2_1/c."]}, "run_times": {"this_property": ["Our DFT code, r²SCAN+U single point (10 atoms, 6×6×6 k-mesh, spin-polarised): 63 s on 4 vCPUs (Intel Xeon).", "Our DFT code, r²SCAN+U single point, 84 runs (spin-polarised): from 11 s (10 atoms, 6×6×6 k-mesh) to 1.8 min (20 atoms, 108 k-points) on 16 vCPUs, summing to 54 min.", "Our DFT code, PBEsol+U single point, 2 runs (10 atoms, spin-polarised): 10 s (72 k-points) and 29 s (7×7×7 k-mesh) on 4 vCPUs (Intel Xeon).", "Our DFT code, PBEsol+U relaxation (10 atoms, 72 k-points, spin-polarised, 6 steps): 26 s on 4 vCPUs (Intel Xeon).", "Our DFT code, PBEsol+U single point with band energies (10 atoms, 7×7×7 k-mesh, bands at 156 k-points, spin-polarised): 14 s on 16 vCPUs (Intel Xeon).", "Our DFT code, PBEsol+U single point with band energies (10 atoms, 7×7×7 k-mesh, bands at 15 k-points, spin-polarised): 25 s on 4 vCPUs (Intel Xeon).", "Our DFT code, PBEsol+U DFPT permittivity and Born charges with their ground state (10 atoms, 5×5×5 k-mesh, further k-points of its own for the field's response, spin-polarised): 54 s on 16 vCPUs (Intel Xeon).", "phonopy, phonon spectrum and thermal properties from given force constants (10 atoms): 6 s on 4 vCPUs (AMD EPYC).", "phonopy, phonon density of states from given force constants (10 atoms): 3 s on 4 vCPUs (AMD EPYC).", "phonopy, phonon dispersion from given force constants (10 atoms): 2 s on 4 vCPUs (AMD EPYC).", "Together these used 15 vCPU-hours."]}}